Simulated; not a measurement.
{"formula": "VMnIr6", "space_group": "P4/mmm", "property": "magnetic ground state among collinear orders", "method": {"name": "r²SCAN", "program": "dft", "known_error": "On metals of V to Ni other than oxides and halides in our tests, it told rightly whether a magnet has a net moment or is an antiferromagnet in 82 of 96, made strong magnets' net moments 14% too large on average, and gave moments to 13 of 22 that have no magnetic order. Its competing phases and elements may have used any of our builds. Put on one zero, their energies agreed within 0.13 meV per atom in nine of ten, but about one magnetic run in fifty ended in another state."}, "notes": ["The moments are spins alone, and a site's is that within a sphere whose radius is about 0.4 of its atom's shortest bond.", "A label such as Ir1 counts that element's sites, in the structure's order.", "The values with spin–orbit coupling rest on a further run, with no atom moved and the spins started along c. All the others leave it out.", "The polarisation is averaged over about 0.1 eV.", "Moments that are too large can reverse the polarisation's sign, as they do in iron.", "In our tests r²SCAN made most magnetic metals' net moments too large, a few by over half. A weak moment can be several times too large, and even a large one may not be real."], "caution": "Some of these results are doubtful; see the notes after them.", "structure": {"cell": {"a": 5.398, "c": 3.811}, "sites": [["V", "1a", 0, 0, 0], ["Mn", "1c", 0.5, 0.5, 0], ["Ir", "2f", 0, 0.5, 0], ["Ir", "4k", 0.2471, 0.2471, 0.5]], "relaxed_in": "r²SCAN", "starting_structure": "a calculated one from the Alexandria database"}, "values": {"magnetic_order": "ferromagnetic", "kind_of_order_is_decided_in_this_method": true, "net_moment_μB_per_formula_unit": 3.01, "magnetisation_T": 0.32, "site_moments_μB": {"V": 0.41, "Mn": 3.5, "Ir1": -0.15, "Ir2": -0.13}, "spin_polarisation_at_fermi_level_percent": 43, "with_spin_orbit": {"sizes_of_spin_moments_μB": {"V": 0.46, "Mn": 3.5, "Ir": 0.13}, "net_spin_moment_μB_per_formula_unit": 3.08}, "without_it_on_the_same_k_points": {"sizes_of_spin_moments_μB": {"V": 0.42, "Mn": 3.5, "Ir": 0.14}, "net_spin_moment_μB_per_formula_unit": 3.01}, "list_of_orders": [{"order": "parallel spins", "energy_meV_per_magnetic_atom": 0}, {"order": "spins opposed in none of the Mn–Mn pairs at 3.81 Å and 1/4 at 5.40 Å", "energy_meV_per_magnetic_atom": 19.6}, {"order": "spins opposed in none of the Mn–Mn pairs at 3.81 Å and all at 5.40 Å", "energy_meV_per_magnetic_atom": 37}, {"order": "spins opposed in none of the Mn–Mn pairs at 3.81 Å and half at 5.40 Å", "energy_meV_per_magnetic_atom": 39}, {"order": "spins opposed in all of the Mn–Mn pairs at 3.81 Å and half at 5.40 Å", "energy_meV_per_magnetic_atom": 60}]}, "ground_state": {"method": "r²SCAN", "program": "dft", "energy_above_hull_meV_per_atom": 9}, "notes_on_the_results": {"notes": ["By their coarse meshes of k-points, the list's energies can be several meV off.", "This is the lowest state found from eight collinear starts. The list's distances and energies, per Mn, are from rougher runs with fewer k-points, on the structure relaxed from parallel spins. With the two compared states relaxed and with the full k-points, the best other state of short period (spins opposed in none of the pairs at 3.81 Å and all at 5.40 Å) lies 35 meV per Mn higher. An order that turns over less often, as with two layers up and two down, or unevenly, as with one spin in four, lies closer to parallel spins, at +16.3 meV per Mn with the full k-points, but isn't counted as the best other state. The list leaves out further states, from +72 up."]}}